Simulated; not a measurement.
{"formula": "MnGaSe3", "space_group": "C2/m", "property": "Bader charges", "method": {"name": "r²SCAN+rVV10, with Bader's analysis of the density", "program": "our DFT code", "known_error": "In our tests on over 100 crystals, our DFT code's and VASP's mean charges of an element differed by 0.01 e in the median, and by about 0.3 e at most, in perchlorates, where our DFT code's match a calculation with all the electrons."}, "notes": ["Sites are numbered by element in the order of the structure's list, and are given only where an element's atoms differ by 0.05 e or more.", "A Bader charge is not an oxidation state: in a salt it's usually smaller, and in an alloy it also counts how the atoms share the space.", "Our own script averages the atoms' charges, and gives any maximum of the density on a bond between two like atoms of a non-metal or metalloid to those atoms.", "The remaining notes are on the crystal's structure and ground state.", "r²SCAN+rVV10 can choose the wrong magnetic order, or give one to a crystal that really has none."], "caution": "The crystal's structure or ground state is in some doubt; see the notes after the results.", "structure": {"cell": {"a": 13.051, "b": 3.671, "c": 10.048, "beta": 95.28}, "sites": [["Mn", "4i", 0.1491, 0, 0.4129], ["Ga", "4i", 0.4334, 0, 0.1969], ["Se", "4i", 0.1391, 0, 0.9196], ["Se", "4i", 0.3533, 0, 0.4199], ["Se", "4i", 0.382, 0, 0.7547]], "relaxed_in": "r²SCAN+rVV10", "starting_structure": "a calculated one from the Alexandria database"}, "values": {"mean_charges_e": {"Mn": 1.15, "Ga": 1.05, "Se": -0.73}, "charges_of_unlike_sites_e": {"Se1": -0.66, "Se2": -0.87, "Se3": -0.67}, "mean_basin_volumes_Å3": {"Mn": 13.1, "Ga": 14.5, "Se": 30.7}}, "ground_state": {"method": "r²SCAN+rVV10", "program": "our DFT code", "energy_above_hull_meV_per_atom": 90, "magnetic_order": "antiferromagnetic"}, "notes_on_the_results": {"notes": ["The remaining notes are on the crystal's structure and ground state.", "Another structure of this formula, one built by analogy with a form of GaCrSe₃, in space group Pnma, lies 56 meV per atom below the crystal.", "Calculated moments can open a gap as narrow as this crystal's in one that is really a metal, as r²SCAN's do in TaSe₂, though a real gap may also be wider."]}, "run_times": {"this_property": ["Our DFT code, r²SCAN+rVV10 single point with Bader charges (20 atoms, 80 k-points, spin-polarised): 55 s on 16 vCPUs (Intel Xeon)."]}}